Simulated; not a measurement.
{"material": "amorphous InGaZnO₄", "defect": "Al in place of Ga", "method": "These results are calculated by density functional theory, in the hybrid HSE06 unless a key names another functional. The film is modelled by 6 periodic cells, with no surface, which were chosen from 8 for a low energy and a wide gap. First the learned potential PET-MAD-S 1.6 quenched them from the melt at about 60 K/ps, with springs to keep hot anions from pairing. r²SCAN then aged each by keeping whichever of over 100 local disturbances lowered it, and r²SCAN+rVV10 relaxed it to zero stress. Plain r²SCAN then relaxed its atoms once more. Each site is a random Ga atom of a cell. The film only relaxes about the defect, and isn't melted or annealed with it, so an impurity that was there during growth may be bonded otherwise. Our plane-wave PAW DFT code relaxed each charge at fixed volume and spin, first in r²SCAN (500 eV) from distorted starts and from the neighbouring charges' structures, and then in HSE06 (450 eV) from the best of those, at the k-point (¼, ¼, ¼), with Γ too for the band edges. Spin–orbit coupling and zero-point motion are left out. Charged cells have Kumagai and Oba's correction, and vertical levels that of Gake et al., both in our own code, with the film's dielectric constants from perturbation theory in r²SCAN, at Γ in one to three of its cells.", "known_error": "In our tests, mostly on vacancies, H and main-group guests in oxides and nitrides, a site's thermodynamic level in HSE06 moved by 0.05 eV in VASP at the same structures (root mean square), by 0.2 in a cell four times as large, and by 0.2 with 60% more starts, which moved a mean of six sites by 0.1. Most hardly moved, and a few by 1 eV or more. Those starts moved HSE06's vertical levels by 0.4 eV, and formation energies in both HSE06 and r²SCAN by 0.2, apart from two sites in Si₃N₄. Where we compared them, HSE06's gaps of such cells lay from about 1.5 eV under measured ones (SiO₂ and AlN) to about 1 over (Nb₂O₅), so whether a level near an edge is in a real film's gap isn't settled.", "check_against_measurements": "In HSE06, eleven vertical levels in amorphous oxides were 0.9 eV from measured absorption, photoemission and detrapping energies (root mean square), which misses our bar of 0.6, though an absorption also has the attraction that these leave out. The error in a change was 1.2 eV, against 2.1 for predicting none. HSE06's thermodynamic levels in two silicate glasses failed against redox potentials in melts: under 80% of pairs were in order, and changes were worse than predicting none. A melt compensates each charge and these cells don't, and the errors follow the defect's charge, by about 1 eV for each unit.", "definitions": "A level is the Fermi level at which two relaxed charges are equal in energy, whatever barrier lies between them. A vertical level keeps the atoms of its first charge, and has no attraction between electron and hole. Each method's edges are its own highest filled and lowest empty levels of the same cell with nothing added. They can be tail states, and they and the film's own traps can lie on the miscoordinated atoms that a fast quench leaves. U is the level at which a charge gains an electron less that at which it loses one. It is given only at sites where every carrier is on or beside the defect, and the spin on the Al changes in both steps with no bond between anions made or broken, so its mean needn't be the difference of the mean levels. A carrier counts as spread if under about half of it lies in a sphere of 15 atoms' volume. So small a cell can't hold a shallow, hydrogen-like state. A state with no unpaired electron is spin-restricted. Each method has its own state of each charge, which is the lowest that it found, except that one with a spread carrier has to be 0.7 eV lower to count, and one with a carrier trapped elsewhere 0.5 eV. Charges that weren't tried can be lower, as the film itself can trap further carriers. A bond is any contact within 0.45 Å of the covalent radii's sum that no third atom bridges at over 80°. Formation energies have the Fermi level at the method's own valence edge, and exchange atoms with fcc Al and α-Ga. They leave out what the glass itself gained, where undoing the defect shows a gain. If the Al held all the change, its formal valence would be the charge plus 3. An atom's spin or share is that in its Voronoi cell.", "charges_tried": ["+1", "0", "−1"], "site": "2 of 6", "place_angstrom": [10.84, 10.17, 5.41], "bonds_of_the_Ga_that_was_there_in_r2scan": "O at 1.87, O at 1.93, O at 1.97, O at 1.98, O at 2.27, O at 2.30 Å", "the_host_cells_atoms_by_number_of_bonds_in_r2scan": {"Ga": {"4": 6, "5": 8, "6": 1}, "In": {"5": 10, "6": 5}, "O": {"3": 24, "4": 36}, "Zn": {"4": 9, "5": 6}}, "structure_before_relaxing_made_from_the_r2scan_host": {"lattice_angstrom": [[10.762, 0.066, 0.097], [0.063, 10.805, 0.177], [0.095, 0.18, 10.939]], "positions_angstrom": {"Ga1": [2.59, 1.94, 9.95], "Ga2": [9.46, 5.18, 1.3], "Ga3": [8.39, 5.13, 3.94], "Ga4": [1.26, 4.55, 8.1], "Ga5": [6.29, 9.72, 11.12], "Ga6": [4.01, 0.73, 1.12], "Ga7": [6.74, 2.55, 2.58], "Ga8": [10.68, 6.8, 5.81], "Ga9": [8.2, 8.57, 4.91], "Ga10": [0.87, 7.82, 10.65], "Ga11": [3.27, 10.95, 4.59], "Ga12": [10.82, 9.31, 8.26], "Ga13": [5.03, 8.96, 6.16], "Ga14": [7.65, 3.0, 7.92], "In15": [9.28, 6.02, 9.02], "In16": [0.11, 2.49, 3.29], "In17": [4.53, 4.32, 8.61], "In18": [1.58, 4.73, 0.12], "In19": [3.79, 6.86, 1.08], "In20": [5.02, 1.25, 7.4], "In21": [2.47, 7.81, 7.76], "In22": [6.45, 4.66, 0.59], "In23": [7.12, 6.26, 6.6], "In24": [5.58, 7.35, 9.18], "In25": [9.94, 1.98, 0.24], "In26": [10.5, 1.49, 8.12], "In27": [7.66, 9.73, 8.04], "In28": [9.11, 10.71, 2.88], "In29": [1.54, -0.77, 1.87], "O30": [0.79, 1.58, 9.8], "O31": [6.65, 2.2, 6.33], "O32": [8.01, 4.81, 7.81], "O33": [10.56, 5.55, 7.14], "O34": [3.7, 5.92, 4.23], "O35": [1.93, 3.27, 3.97], "O36": [2.5, 5.78, 7.56], "O37": [8.74, 2.41, 9.47], "O38": [5.19, 3.3, 3.35], "O39": [0.21, 6.23, 1.0], "O40": [3.24, 0.99, 2.78], "O41": [0.17, 4.73, 9.59], "O42": [0.91, 6.65, 4.17], "O43": [9.47, 10.35, 9.03], "O44": [1.7, 10.01, 4.28], "O45": [2.45, 6.85, 10.43], "O46": [6.78, 5.02, 4.88], "O47": [5.78, 6.3, 1.88], "O48": [5.98, 2.78, 8.81], "O49": [10.55, 3.63, 1.44], "O50": [3.52, 1.16, 5.84], "O51": [9.92, 0.97, 4.46], "O52": [4.34, 8.73, 8.19], "O53": [4.11, 3.74, 6.53], "O54": [4.89, 8.53, 10.82], "O55": [5.25, 6.01, 7.52], "O56": [10.02, 9.07, 4.0], "O57": [6.51, 7.97, 5.59], "O58": [0.98, 3.03, 7.03], "O59": [4.65, 9.75, 4.46], "O60": [8.87, 6.41, 2.65], "O61": [7.66, 8.47, 0.38], "O62": [3.41, 2.37, 0.53], "O63": [7.3, 1.08, 3.52], "O64": [8.87, 6.82, 5.34], "O65": [8.54, 0.46, 0.73], "O66": [9.07, 2.29, 6.86], "O67": [7.85, 4.05, 2.41], "O68": [2.81, 10.54, 0.41], "O69": [7.53, 7.61, 8.38], "O70": [5.66, 10.69, 1.51], "O71": [9.84, 4.11, 4.41], "O72": [6.04, 10.35, 6.89], "O73": [6.3, 2.59, 0.79], "O74": [10.92, 0.94, 1.97], "O75": [0.5, 8.24, 6.59], "O76": [1.64, 9.1, 9.21], "O77": [10.29, 7.79, 9.43], "O78": [2.63, 3.78, 9.35], "O79": [3.59, 0.92, 8.82], "O80": [8.37, 5.52, 10.86], "O81": [0.57, 10.71, 7.01], "O82": [2.87, 4.91, 1.76], "O83": [3.44, 7.96, 5.93], "O84": [5.09, 5.59, 10.27], "O85": [6.61, 10.75, 9.64], "O86": [8.71, 9.92, 6.14], "O87": [10.83, 8.96, 1.07], "O88": [7.55, 9.1, 3.23], "O89": [2.63, 8.15, 2.28], "Zn90": [9.31, 9.74, 10.92], "Zn91": [3.38, 3.04, 2.48], "Zn92": [2.5, 2.79, 5.85], "Zn93": [7.36, 7.53, 2.01], "Zn94": [2.01, 5.19, 3.55], "Zn95": [7.1, 1.61, 10.35], "Zn96": [2.75, 7.88, 4.16], "Zn97": [6.07, 10.35, 3.41], "Zn98": [5.56, 3.35, 5.28], "Zn99": [5.35, 5.39, 3.52], "Zn100": [10.04, 3.86, 6.28], "Zn101": [10.63, 7.55, 2.73], "Zn102": [8.13, 1.13, 5.47], "Zn103": [3.49, 9.87, 9.66], "Zn104": [3.84, 5.79, 6.11], "Al105": [10.84, 10.17, 5.41]}}, "gap_in_hse06_ev": 2.61, "gap_in_r2scan_ev": 1.39, "levels": [{"charges": "+1/0", "above_valence_edge_in_hse06_ev": 0.24, "below_conduction_edge_in_hse06_ev": 2.37, "above_valence_edge_in_r2scan_ev": -0.05, "notes_on_hse06": ["Here the spin changes on the atoms beside the Al, and hardly on the Al itself."]}, {"charges": "0/−1", "above_valence_edge_in_hse06_ev": null, "below_conduction_edge_in_hse06_ev": null, "notes_on_hse06": ["Here there is no value, as a carrier is spread over the cell at charge −1."]}], "vertical_levels": [{"from_charge": "+1", "to_charge": "0", "above_valence_edge_in_hse06_ev": 1.68, "below_conduction_edge_in_hse06_ev": 0.93}], "states_in_hse06": [{"charge": "+1", "unpaired_electrons": 1, "carriers": "on or beside the defect", "lowest_of_the_charges_tried_at_fermi_levels": "below 0.24 eV", "formation_energy_in_r2scan_ev": -2.76, "correction_included_in_hse06_ev": 0.04, "bonds_of_the_added_Al": "O at 1.85, O at 1.86, O at 1.92, O at 1.94, O at 1.97, O at 2.14 Å", "atoms_with_most_spin": [{"atom": "O81", "spin": 0.88, "from_the_added_atom_angstrom": 1.9, "bonds": "Al at 1.94, In at 2.17, Ga at 2.17 Å"}], "other_minima": [{"uncorrected_energy_over_this_in_hse06_ev": -0.49, "unpaired_electrons": 1, "carriers": "some trapped elsewhere in the film"}, {"uncorrected_energy_over_this_in_hse06_ev": -0.14, "unpaired_electrons": 1, "carriers": "some trapped elsewhere in the film"}], "unpaired_electrons_tried_in_either_method": [1], "starts": {"HSE06": 3, "r²SCAN": 13}, "largest_force_ev_per_angstrom": 0.023, "relaxed_positions_of_atoms_that_moved_over_0.15_angstrom": {"In21": [2.7, 7.66, 8.06], "In24": [5.74, 7.32, 9.26], "O50": [3.34, 1.09, 5.92], "O52": [4.49, 8.71, 8.29], "O75": [0.24, 8.44, 6.39], "O76": [1.69, 9.14, 9.06], "O81": [0.46, 10.84, 6.87], "O83": [3.38, 7.98, 6.08], "Al105": [10.71, 10.05, 5.31]}}, {"charge": "0", "unpaired_electrons": 0, "lowest_of_the_charges_tried_at_fermi_levels": "above 0.24 eV", "formation_energy_in_r2scan_ev": -2.81, "bonds_of_the_added_Al": "O at 1.82, O at 1.87, O at 1.91, O at 1.92, O at 2.16, O at 2.20 Å", "unpaired_electrons_tried_in_either_method": [0], "starts": {"HSE06": 2, "r²SCAN": 7}, "largest_force_ev_per_angstrom": 0.021}, {"charge": "−1", "unpaired_electrons": 1, "carriers": "some spread over the cell", "bonds_of_the_added_Al": "O at 1.82, O at 1.87, O at 1.92, O at 1.92, O at 2.15, O at 2.20 Å", "atoms_with_most_spin": [{"atom": "In16", "spin": 0.03, "from_the_added_atom_angstrom": 3.7, "bonds": "O at 2.08, O at 2.13, O at 2.14, O at 2.14, O at 2.26 Å"}], "unpaired_electrons_tried_in_either_method": [1], "starts": {"HSE06": 2, "r²SCAN": 8}, "largest_force_ev_per_angstrom": 0.018}]}